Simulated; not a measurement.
{"series": "one dangling bond's passivants (at H204, a dangling bond on O, backed by two Hf) in a stack of amorphous HfO₂ on monolayer WSe₂, by the passivant", "what_changes": "the passivant", "about": "These values are gathered from the members' own records, and the series may have further members that aren't given here. A pair of members is compared in the methods that have both. The methods disagree on it if two put it in opposite orders, each by more than any stated margin, and it's otherwise too close to tell if one is within that margin. Signs are counted likewise. A percentage is null where the mean size is within the margin. Agreement between methods doesn't show that they're right.", "quantities": [{"quantity": "the energy that passivation takes up, in eV, with atoms exchanged with their elements and the Fermi level at mid-gap in monolayer WSe₂", "methods_and_checks": ["Plane-wave PAW DFT, with waves that fade out about a cutoff of 510 eV and end at 561, the one k-point (¼, ¼, ¼) and 0.01 eV of Gaussian smearing. The meta-GGA r²SCAN and the screened hybrid HSE06 each relaxed all the atoms, at a fixed lattice. In this stack r²SCAN has rVV10 and HSE06 has D3(BJ), and the others have no dispersion. In the model that corrects for periodic images, the sheet has its bulk crystal's permittivities over one layer's spacing, and a further 0.6 Å of vacuum, with smoothed edges, parts it from the insulator on each side. That width was fitted to the far atoms' potentials in 58 charged states of such stacks with glasses, and in five with h-BN. The learned potential PET-MAD proposed the forms. Each defect is in its lowest held charge, and a group such as OH is whole unless a note says otherwise. A layer's band edges are calculated apart, in the same functional on a k-mesh, and lined up by the potential at its inner atoms. They are the bulk material's, and lack a thin layer's confinement, though a monolayer's are those of the lone sheet. A crystal's have r²SCAN's shift from spin–orbit coupling, which nothing else has, and a glass's lie in the tails of its bands. Against 10 measured activation energies of H₂'s reaction with dangling bonds and of the H's loss, with zero-point terms, HSE06 was 0.35 eV off on average (16% of their size). That missed our marks, but beat predicting no change between like cases. The others' mean misses were: HISS 0.36 eV (17%), r²SCAN 0.39 eV (18%). At the Si and Ge of a channel, its barriers counted from H₂ in the gas were on average 0.33 eV too low (21%), and its energies to free an H atom 0.48 eV too high (18%). Some of the measured barriers count from H₂ dissolved in the oxide, which could move that first error by 0.1 eV (6%) either way. Those are all in Si, SiGe, SiC or SiO₂, and no other material's, passivant's or step's energy was checked. r²SCAN's anharmonic X–H stretches were on average 2.6% from 12 measured ones, some of them on free surfaces. That failed our check, as it did no better between like cases than predicting no change. Against 10 measured levels of dangling bonds at Si and SiC under SiO₂, HSE06 was 0.58 eV off on average (28% of the gap). That failed our check, as it did no better between like cases than predicting no change. On Si its +1/0 levels were on average 0.31 eV too low (28%), and its 0/−1 levels 0.13 eV too high (12%). On SiC those of a C adatom over a second-layer C, which may not be the measured centre, were 2.01 eV too high (62%). Against 46 measured levels of main-group defects in bulk crystals, placed in the middle of such stacks' channels, HSE06 gave a value for 43, and was 0.13 eV off on average (7% of the gap). That missed our marks, but beat predicting no change between like cases. Against 24 measured levels of transition metals placed likewise, HSE06 was 0.18 eV off on average (13% of the gap). That passed our check. Against 9 measured levels in insulators, which are less surely assigned, HSE06 gave a value for 7, and was 0.54 eV off on average (8% of the insulator's calculated gap), mostly too low. That missed our marks, but beat predicting no change between like cases. Against 36 measured valence offsets at insulators, HSE06 was 0.73 eV off on average (36% of their size), mostly too low. That missed our marks, but beat predicting no change between like cases. HSE06's isotropic hyperfine couplings were a median of 22% from 9 measured ones. That missed our marks, but beat predicting no change between like cases."], "members": [{"member": "Cl in place of the O", "note": "At mid-gap HSE06 has the charge −1 when bare, and 0 with the passivant.", "HSE06": 1.12, "HISS": 1.52, "r²SCAN": 1.47}, {"member": "F in place of the O", "note": "At mid-gap HSE06 has the charge −1 when bare, and 0 with the passivant.", "HSE06": -1.41, "HISS": -1.59, "r²SCAN": -1.31}, {"member": "H", "note": "At mid-gap HSE06 has the charge −1 when bare, and 0 with the passivant.", "HSE06": -0.85, "HISS": -0.88, "r²SCAN": -0.63}], "agreement": {"margin": 0.05, "all methods": {"on_each_member's_sign": {"agree": 3, "disagree": 0}, "on_each_pair's_order": {"agree": 3, "disagree": 0}}, "HISS against HSE06": {"on_each_member's_sign": {"agree": 3, "disagree": 0}, "on_each_pair's_order": {"agree": 3, "disagree": 0}, "mean_difference": 0.0633, "mean_absolute_difference_as_percent_of_the_mean_size": 18.0, "mean_absolute_difference_in_changes_between_members_as_percent_of_their_mean_size": 22.9}, "r²SCAN against HSE06": {"on_each_member's_sign": {"agree": 3, "disagree": 0}, "on_each_pair's_order": {"agree": 3, "disagree": 0}, "mean_difference": 0.223, "mean_absolute_difference_as_percent_of_the_mean_size": 19.8, "mean_absolute_difference_in_changes_between_members_as_percent_of_their_mean_size": 9.9}}}]}